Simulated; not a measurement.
{"formula": "SbAsO3", "space_group": "P2_1/c", "property": "lattice thermal conductivity", "of": {"temperature_K": 300}, "method": {"name": "the phonons' Boltzmann equation with three-phonon, four-phonon and isotope scattering, and wave-like tunnelling between branches, on forces from r²SCAN+rVV10", "program": "The DFT code, phono3py 4.13 and FourPhonon 1.3, with our own scripts for the force constants", "known_error": "In our test of r²SCAN+rVV10 near 300 K on 14 crystals of layers or chains, and none of molecules, it was typically a factor of 1.4 from the measured value, and mostly too high."}, "notes": ["The conductivity is a mean over directions, for the perfect lattice as it is at 0 K, whether or not that survives to this temperature.", "The force constants were fitted to the forces in 70 randomly displaced supercells, with Born charges found by perturbation theory with r²SCAN.", "Across weak bonds the value is the least sure: in three layered crystals, other random supercells moved it by 11 to 24%, and the ratio of the best direction to the worst by up to 37%.", "The strongest bonds set the cubic forces' share, which says little of a loosely held atom.", "The carriers' medians are weighted by the heat that each mode carries, and that of the free path needn't be the product of the other two. These medians follow whichever modes still carry the heat, so more scattering can raise them.", "The carriers' speed along a direction is only its part that way, and the figures that name no direction are of the mean.", "Branches are counted from the lowest at each wavevector.", "The phonons' mesh has 385 wavevectors, and a listed mode's share of the heat is that of all its equivalent wavevectors together. The modes nearest Γ also stand for the longer waves that the mesh misses, so their shares, and those of the lowest frequencies, depend on the mesh. The four-phonon rates are sampled at random, so the lifetime and share of a mode that is scattered mostly that way can be far off.", "Tunnelling between branches is in the conductivity, and is left out of the shares of the heat and of the medians.", "The grains' walls are taken to scatter every phonon. The values by axis within one grain have the bulk crystal's tunnelling.", "Wavevectors q are in the reciprocal axes of the conventional cell.", "The values leave out spin–orbit coupling.", "The remaining notes are on the crystal's structure and ground state.", "The gap in r²SCAN+rVV10 is typically 20 to 30% too narrow, by our tests."], "structure": {"cell": {"a": 4.553, "b": 13, "c": 6.735, "beta": 127.26}, "sites": [["Sb", "4e", 0.1846, 0.1444, 0.1772], ["As", "4e", 0.2801, 0.094, 0.7442], ["O", "4e", 0.0162, 0.5935, 0.6658], ["O", "4e", 0.1369, 0.2102, 0.5687], ["O", "4e", 0.3452, 0.6396, 0.4526]], "relaxed_in": "r²SCAN+rVV10", "starting_structure": "a measured one from the Crystallography Open Database"}, "values": {"conductivity_W_per_m_K": 2.3, "conductivity_by_axis_W_per_m_K": {"a": 3.5, "b": 1.4, "c": 3.0}, "principal_conductivities_W_per_m_K": [1.4, 2.0, 3.6], "isotopically_pure_conductivity_W_per_m_K": 2.3, "conductivity_in_100_nm_grains_W_per_m_K": 1.9, "conductivity_by_axis_within_one_100_nm_grain_W_per_m_K": {"a": 2.9, "b": 1.2, "c": 2.4}, "frequency_below_which_heat_is_carried_in_100_nm_grains_cm-1": {"50%": 51, "90%": 206}, "percent_of_heat_by_the_lowest_three_branches_in_100_nm_grains": 45, "lattice_thermal_diffusivity_mm2_per_s": 1.1, "isochoric_heat_capacity_MJ_per_m3_K": 2.04, "heat_carriers": {"median_free_path_nm": 15, "median_speed_km_per_s": 1.7, "median_lifetime_ps": 8.9, "percent_of_heat_capacity_that_carries_half_the_heat": 2.2}, "heat_carriers_along_the_best_direction": {"median_speed_km_per_s": 1.5, "median_lifetime_ps": 9.0, "percent_of_heat_capacity_that_carries_half_the_heat": 1.5}, "heat_carriers_along_the_worst_direction": {"median_speed_km_per_s": 1.1, "median_lifetime_ps": 8.6, "percent_of_heat_capacity_that_carries_half_the_heat": 1.1}, "frequency_below_which_heat_is_carried_cm-1": {"50%": 46, "90%": 190}, "percent_of_heat_by_frequency_cm-1": {"0 to 50": 56, "50 to 100": 26, "100 to 150": 5, "150 to 200": 5, "200 to 250": 2, "250 to 300": 1, "300 to 350": 0, "350 to 400": 0, "400 to 450": 1, "over 450": 5}, "percent_of_heat_by_branch": {"1": 17, "2": 20, "3": 15, "4": 7, "5": 9, "6": 4, "7 to 60": 28}, "modes_that_carry_the_most_heat": [{"branch": 3, "at": "q = (1/11, 1/5, −1/7)", "equivalent_wavevectors": 4, "frequency_cm-1": 29, "speed_km_per_s": 3.0, "lifetime_ps": 17, "percent_of_heat": 1.7}, {"branch": 1, "at": "q = (1/11, 0, −1/7)", "equivalent_wavevectors": 2, "frequency_cm-1": 16, "speed_km_per_s": 2.2, "lifetime_ps": 50, "percent_of_heat": 1.5}, {"branch": 3, "at": "q = (1/11, 0, −1/7)", "equivalent_wavevectors": 2, "frequency_cm-1": 23, "speed_km_per_s": 3.1, "lifetime_ps": 24, "percent_of_heat": 1.5}, {"branch": 2, "at": "q = (1/11, 0, 0)", "equivalent_wavevectors": 2, "frequency_cm-1": 16, "speed_km_per_s": 2.0, "lifetime_ps": 53, "percent_of_heat": 1.4}, {"branch": 2, "at": "q = (1/11, 1/5, −1/7)", "equivalent_wavevectors": 4, "frequency_cm-1": 19, "speed_km_per_s": 2.1, "lifetime_ps": 30, "percent_of_heat": 1.4}, {"branch": 3, "at": "q = (1/11, 0, 0)", "equivalent_wavevectors": 2, "frequency_cm-1": 26, "speed_km_per_s": 3.1, "lifetime_ps": 20, "percent_of_heat": 1.4}, {"branch": 2, "at": "q = (1/11, 1/5, 0)", "equivalent_wavevectors": 4, "frequency_cm-1": 18, "speed_km_per_s": 1.9, "lifetime_ps": 32, "percent_of_heat": 1.3}, {"branch": 3, "at": "q = (1/11, 1/5, 0)", "equivalent_wavevectors": 4, "frequency_cm-1": 29, "speed_km_per_s": 2.6, "lifetime_ps": 14, "percent_of_heat": 1.1}], "heat_capacity_weighted_anharmonic_linewidth_percent_of_frequency": 2.2, "cubic_forces_at_classical_thermal_displacements_percent_of_harmonic": 15, "four_phonon_percent_of_heat_carrying_phonons_scattering": 15, "tunnelling_percent_of_conductivity": 8}, "ground_state": {"method": "r²SCAN+rVV10", "program": "dft", "energy_above_hull_meV_per_atom": 0, "magnetic_order": "none"}, "notes_on_the_results": {"notes": ["The direction of the lowest principal value lies along b.", "The conductivity would be 21% higher without four-phonon scattering, and 4% lower in the relaxation-time approximation.", "Our own correction for the longest sound waves, which phono3py's mesh samples poorly, gives 9% of the conductivity.", "Tunnelling isn't calculated again for the mean values without four-phonon scattering, with one isotope of each element and in grains, but is held at 0.18 W/(m K).", "By the fitted force constants, the lowest optical mode at Γ is 37 cm⁻¹, moving the atoms mostly along c, with 55% of its kinetic energy on Sb, 25% on As and 20% on O; and the lowest mode of the waves that double the cell, at q = (0, 1/2, 0), is 21 cm⁻¹, with 48% of its kinetic energy on Sb, 30% on As and 22% on O. Under 40 cm⁻¹ the fit can be off by tens of cm⁻¹, and can hide a weak instability.", "A separate calculation of its harmonic spectrum, by frozen waves, found no imaginary mode at its own wavevectors."]}, "run_times": {"this_property": ["Drawing of randomly displaced supercells: 2 s on 4 vCPUs (Intel Xeon).", "r²SCAN+rVV10 single point, 74 runs: from 7 s (80 atoms, 2 k-points) to 33 s (100 atoms, 2×2×2 k-mesh) on 16 vCPUs, summing to 16 min.", "r²SCAN DFPT permittivity and Born charges with their ground state (20 atoms, 30 k-points, further k-points of its own for the field's response): 19 s on 16 vCPUs (AMD EPYC).", "phono3py and FourPhonon, phonon Boltzmann transport with three-phonon scattering and randomly sampled four-phonon processes, after a fit of force constants to given forces (20 atoms, 385 three-phonon q-points): 8.0 min on 16 vCPUs (Intel Xeon).", "Together these used 6.5 vCPU-hours."]}}